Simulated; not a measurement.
{"formula": "AgCrMo2O8", "space_group": "P-3m1", "property": "band gap and magnetic moments under pressure", "method": {"name": "r²SCAN+U (U = 1 eV on Cr and 2.7 eV on Mo), from cells of slightly less and more volume with the shape and atoms relaxed, at 0 K", "program": "dft", "known_error": "In our tests of r²SCAN on nine mostly stiff crystals without moments, the gap's dE/d ln V was on average 1.0 eV from the measured one and its dE/dP 7 meV per GPa, though a soft crystal's error per GPa can be many times that, and those tests say nothing of a magnet's slopes."}, "notes": ["The remaining notes are on the crystal's structure and ground state.", "In our tests on oxides, the gap in r²SCAN with a U missed measured ones by 0.5 eV on average, and was about as often too wide as too narrow.", "r²SCAN+U can choose the wrong magnetic order, or give one to a crystal that really has none."], "caution": "Some of these results are doubtful; see the notes after them.", "values": {"gap_slope_with_pressure_meV_per_GPa": null, "gap_slope_with_log_volume_eV": null, "least_direct_gap_slope_with_log_volume_eV": null, "log_moment_slope_with_log_volume": null, "hydrostatic_bulk_modulus_GPa": null}, "structure": {"cell": {"a": 5.656, "c": 6.336}, "sites": [["Ag", "1a", 0, 0, 0], ["Cr", "1b", 0, 0, 0.5], ["Mo", "2d", "1/3", "2/3", 0.2264], ["O", "2d", "1/3", "2/3", 0.9555], ["O", "6i", 0.1604, 0.8396, 0.3151]], "relaxed_in": "r²SCAN+U (U = 1 eV on Cr and 2.7 eV on Mo)", "starting_structure": "a calculated one from the Alexandria database"}, "ground_state": {"method": "r²SCAN+U", "program": "dft", "energy_above_hull_meV_per_atom": 27, "band_gap_eV": 2.68, "magnetic_order": "antiferromagnetic"}, "notes_on_the_results": {"notes": ["Under pressure the cell has a strain that costs next to nothing, so no slope is given.", "A small strain leads to a lower energy, so the structure may be unstable, and these results are for it with its symmetry kept."]}, "run_times": {"this_property": ["r²SCAN+U relaxation in a fixed cell, 5 runs (24 atoms, 120 k-points, spin-polarised): from 65 s (9 steps) to 93 s (11 steps) on 16 vCPUs, summing to 6.7 min."]}}